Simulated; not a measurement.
{"formula": "CrPS4", "space_group": "P-1", "property": "phonon spectrum", "method": {"name": "harmonic phonons by finite displacements in r²SCAN+rVV10", "program": "The DFT code for the forces and phonopy 4.13 for the interpolation, with our own scripts for the force constants and sums", "known_error": "In our tests of r²SCAN on magnetic insulators, mostly with a U, the highest optical frequency at Γ, without any longitudinal shift, was typically 1% from the measured one and at worst 35% (17 crystals), and the entropy, which lacks the spins' part, up to 22% too low (4)."}, "notes": ["The force constants are from frozen waves at 8 distinct wavevectors, on a superlattice that is at least 11 Å across.", "The LO–TO splitting is from Born charges and ε∞ found by perturbation theory with PBEsol+U, on the crystal as relaxed in PBEsol+U, with a U of 2.8 eV on Cr, so the longitudinal modes and the highest frequency are less sure than the rest.", "The optical frequencies at Γ are without the shift of the longitudinal modes.", "The sums over the modes are given whether or not the crystal survives to each temperature, and leave out anharmonicity, thermal expansion and the spins' part.", "An instability between the calculated wavevectors could be missed, as could a weak one to a uniform strain.", "The Debye temperature is that of a Debye spectrum with the same mean frequency, and can lie far from the usual one, which rests on the sound waves.", "The dispersion's lines are in the reciprocal axes of the conventional cell, and run from Γ up to the wave that doubles the primitive cell. A point with * is interpolated, which is least sure for the lowest branches, and can make a real mode imaginary. At ζ = 0 the longitudinal modes have their shift for that direction.", "Wavevectors q are in the reciprocal axes of the conventional cell.", "The remaining notes are on the crystal's structure and ground state.", "Without a U, the gap in r²SCAN+rVV10 of a compound with moments on an open d shell can be several times too narrow.", "r²SCAN+rVV10 can choose the wrong magnetic order, or give one to a crystal that really has none."], "caution": "Some of these results are doubtful; see the notes after them.", "values": {"has_imaginary_modes": false, "highest_frequency_cm-1": 657, "optical_frequencies_at_gamma_cm-1": [71, 93, 117, 137, 141, 150, 172, 181, 190, 198, 206, 235, 244, 249, 254, 264, 266, 282, 285, 285, 291, 303, 307, 310, 315, 420, 422, 509, 510, 556, 565, 626, 637], "highest_longitudinal_frequency_at_gamma_cm-1": 652, "frequencies_at_zone_boundary_cm-1": {"q = (0, 1/2, 1/2)": [27, 44, 46, 59, 113, 114, 136, 139, 154, 176, 182, 190, 194, 211, 238, 244, 247, 252, 262, 265, 281, 283, 284, 284, 304, 307, 314, 316, 419, 420, 506, 512, 563, 566, 626, 632], "q = (0, 0, 1/2)": [29, 37, 53, 54, 107, 110, 134, 143, 150, 174, 182, 191, 196, 209, 238, 242, 248, 254, 263, 265, 281, 285, 285, 287, 304, 307, 314, 318, 419, 422, 507, 512, 564, 566, 630, 632], "q = (0, 1/2, 0)": [30, 36, 54, 55, 106, 110, 130, 137, 156, 175, 180, 190, 196, 210, 237, 242, 247, 253, 262, 264, 282, 284, 286, 289, 304, 307, 314, 316, 419, 422, 508, 511, 565, 566, 631, 632], "q = (1/2, 0, 0)": [58, 63, 87, 91, 107, 109, 135, 137, 167, 168, 184, 186, 198, 198, 223, 224, 257, 259, 262, 264, 278, 281, 289, 292, 313, 317, 319, 324, 420, 421, 512, 512, 553, 556, 647, 654], "q = (1/2, 0, 1/2)": [59, 75, 78, 93, 104, 110, 136, 137, 169, 173, 184, 187, 197, 199, 225, 225, 258, 260, 261, 266, 276, 276, 288, 290, 312, 312, 319, 322, 420, 420, 508, 513, 553, 560, 640, 657], "q = (1/2, 1/2, 0)": [59, 80, 80, 93, 101, 108, 135, 141, 172, 173, 185, 185, 198, 199, 221, 224, 258, 259, 263, 266, 274, 279, 287, 292, 312, 313, 319, 320, 420, 420, 509, 514, 553, 561, 644, 649], "q = (1/2, 1/2, 1/2)": [76, 76, 80, 83, 106, 108, 141, 141, 172, 176, 183, 184, 197, 201, 220, 224, 257, 259, 265, 265, 277, 278, 283, 287, 310, 310, 318, 320, 419, 419, 509, 510, 555, 559, 643, 648]}, "dispersion_cm-1": {"(ζ, 0, 0)": {"ζ = 0": [0, 0, 0, 71, 93, 117, 137, 141, 150, 172, 181, 190, 198, 206, 235, 244, 249, 254, 265, 266, 284, 285, 291, 293, 303, 307, 310, 336, 420, 423, 509, 514, 556, 565, 637, 649], "ζ = 1/4*": [26, 39, 81, 88, 105, 107, 137, 141, 155, 160, 170, 177, 206, 224, 229, 240, 242, 253, 262, 265, 275, 287, 294, 297, 306, 309, 315, 332, 420, 422, 511, 513, 554, 561, 642, 652], "ζ = 1/2": [58, 63, 87, 91, 107, 109, 135, 137, 167, 168, 184, 186, 198, 198, 223, 224, 257, 259, 262, 264, 278, 281, 289, 292, 313, 317, 319, 324, 420, 421, 512, 512, 553, 556, 647, 654]}, "(0, ζ, 0)": {"ζ = 0": [0, 0, 0, 71, 93, 117, 137, 141, 150, 172, 181, 190, 198, 206, 235, 244, 249, 254, 264, 266, 282, 285, 285, 291, 303, 307, 315, 315, 420, 423, 509, 511, 563, 565, 627, 637], "ζ = 1/4*": [20, 22, 38, 63, 100, 114, 134, 139, 153, 174, 180, 190, 197, 208, 236, 242, 249, 253, 263, 265, 282, 284, 286, 290, 304, 307, 314, 315, 420, 422, 509, 511, 564, 565, 628, 635], "ζ = 1/2": [30, 36, 54, 55, 106, 110, 130, 137, 156, 175, 180, 190, 196, 210, 237, 242, 247, 253, 262, 264, 282, 284, 286, 289, 304, 307, 314, 316, 419, 422, 508, 511, 565, 566, 631, 632]}, "(0, 0, ζ)": {"ζ = 0": [0, 0, 0, 71, 93, 117, 137, 141, 150, 172, 181, 190, 198, 206, 235, 244, 249, 254, 264, 266, 282, 285, 286, 291, 303, 307, 315, 316, 420, 423, 509, 511, 563, 565, 627, 637], "ζ = 1/4*": [20, 23, 36, 64, 98, 115, 135, 143, 149, 173, 181, 190, 197, 207, 237, 242, 249, 254, 264, 265, 282, 285, 285, 289, 303, 307, 314, 317, 419, 422, 508, 512, 564, 565, 628, 635], "ζ = 1/2": [29, 37, 53, 54, 107, 110, 134, 143, 150, 174, 182, 191, 196, 209, 238, 242, 248, 254, 263, 265, 281, 285, 285, 287, 304, 307, 314, 318, 419, 422, 507, 512, 564, 566, 630, 632]}}, "density_of_states": {"bin_width_cm-1": 40, "percent_of_modes": [2, 7, 8, 9, 10, 9, 15, 18, 2, 0, 6, 0, 6, 3, 3, 3, 3]}, "mean_frequency_cm-1": 278, "mean_frequency_by_element_cm-1": {"Cr": 225, "P": 406, "S": 259}, "debye_temperature_of_the_mean_frequency_K": 532, "widest_gap_cm-1": 83, "branch_groups": [{"branches": 28, "range_cm-1": [0, 336], "kinetic_energy_percent": {"S": 70, "Cr": 21}}, {"branches": 2, "range_cm-1": [418, 423], "kinetic_energy_percent": {"S": 97}}, {"branches": 2, "range_cm-1": [506, 516], "kinetic_energy_percent": {"P": 56, "S": 42}}, {"branches": 2, "range_cm-1": [551, 567], "kinetic_energy_percent": {"P": 55, "S": 44}}, {"branches": 2, "range_cm-1": [626, 657], "kinetic_energy_percent": {"P": 61, "S": 39}}], "zero_point_energy_meV_per_atom": 51.6, "vibrational_free_energy_meV_per_atom": {"50 K": 51, "100 K": 49, "200 K": 36, "298 K": 15, "600 K": -90, "1000 K": -286}, "vibrational_entropy_J_per_K_mol_atoms": {"50 K": 2.3, "100 K": 7.1, "200 K": 17.0, "298 K": 24.8, "600 K": 40.6, "1000 K": 52.9}, "isochoric_heat_capacity_J_per_K_mol_atoms": {"50 K": 4.1, "100 K": 10.3, "200 K": 17.8, "298 K": 21.0, "600 K": 23.8, "1000 K": 24.5}, "isochoric_specific_heat_at_298_K_J_per_g_K": 0.596, "mean_on_site_force_constant_N_per_m": {"Cr": 183, "P": 377, "S": 165}, "rms_displacement_along_one_axis_at_298_K_Å": {"Cr": 0.114, "P": 0.115, "S": 0.129}, "rms_displacement_along_one_axis_at_0_K_Å": {"Cr": 0.046, "P": 0.049, "S": 0.056}, "rms_displacement_by_axis_at_298_K_Å": {"Cr": {"a": 0.09, "b": 0.127, "c": 0.123}, "P": {"a": 0.094, "b": 0.126, "c": 0.124}, "S": {"a": 0.106, "b": 0.141, "c": 0.137}}}, "measured": ["Measured on CrPS4 (C2/m): highest zone-centre phonon 610 cm⁻¹ (single crystal, Raman scattering at room temperature)."], "structure": {"cell": {"a": 5.846, "b": 6.639, "c": 6.848, "alpha": 85.11, "beta": 80.77, "gamma": 89.89}, "sites": [["Cr", "2i", 0.2273, 0.3811, 0.1218], ["P", "2i", 0.2915, 0.7191, 0.7781], ["S", "2i", 0.0601, 0.7358, 0.5916], ["S", "2i", 0.0755, 0.7237, 0.0529], ["S", "2i", 0.4375, 0.0917, 0.247], ["S", "2i", 0.4524, 0.4377, 0.7838]], "relaxed_in": "r²SCAN+rVV10", "starting_structure": "a calculated one from the Alexandria database"}, "ground_state": {"method": "r²SCAN+rVV10", "program": "dft", "energy_above_hull_meV_per_atom": 48, "magnetic_order": "antiferromagnetic"}, "notes_on_the_results": {"notes": ["The zone's boundary is listed only where a wave doubles the cell. The softest mode there has 60% of its kinetic energy on S, 25% on Cr and 15% on P, and moves the atoms mostly along a.", "The displacements are rough, since they rest on long waves that slide layers, chains or molecules past one another.", "The forces are those of its calculated antiferromagnetic order at 0 K.", "The remaining notes are on the crystal's structure and ground state.", "The crystal lies 48 meV per atom above another structure of this formula, in space group C2/m."]}, "run_times": {"this_property": ["r²SCAN+rVV10 single point, 163 runs (spin-polarised): from 16 s (24 atoms, 48 k-points) to 47 s (48 atoms, 24 k-points) on 16 vCPUs (AMD EPYC), summing to 88 min.", "PBEsol+U single point (24 atoms, 24 k-points, spin-polarised): 8 s on 16 vCPUs (AMD EPYC).", "PBEsol+U relaxation, 2 runs (24 atoms, spin-polarised): 22 s (80 k-points, 2 steps) and 25 s (24 k-points, 10 steps) on 16 vCPUs (AMD EPYC).", "PBEsol+U single point with band energies, 3 runs (24 atoms, 80 k-points, spin-polarised): from 21 s (bands at 15 k-points) to 38 s (bands at 104 k-points) on 16 vCPUs (AMD EPYC), summing to 87 s.", "PBEsol+U DFPT permittivity and Born charges with their ground state (24 atoms, 50 k-points, further k-points of its own for the field's response, spin-polarised): 81 s on 16 vCPUs (AMD EPYC).", "phonopy, phonon spectrum and thermal properties from given force constants (12 atoms): 9 s on 4 vCPUs (Intel Xeon).", "phonopy, phonon density of states from given force constants (12 atoms): 4 s on 4 vCPUs (Intel Xeon).", "phonopy, phonon dispersion from given force constants (12 atoms): 1 s on 4 vCPUs (Intel Xeon).", "Together these used 25 vCPU-hours."]}}